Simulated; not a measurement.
{"formula": "AgMn4S8", "space_group": "F-43m", "property": "Bader charges", "method": {"name": "r²SCAN, with Bader's analysis of the density", "program": "our DFT code", "known_error": "In our tests on over 100 crystals, our DFT code's and VASP's mean charges of an element differed by 0.01 e in the median, and by about 0.3 e at most, in perchlorates, where our DFT code's match a calculation with all the electrons."}, "notes": ["A Bader charge is not an oxidation state: in a salt it's usually smaller, and in an alloy it also counts how the atoms share the space.", "Our own script averages the atoms' charges, and gives any maximum of the density on a bond between two like atoms of a non-metal or metalloid to those atoms.", "Electrons between the atoms, as in an electride, count as an atom's unless the density has a maximum there.", "The remaining notes are on the crystal's structure and ground state.", "Without a U, r²SCAN can turn an insulating sulfide or selenide with moments into a metal, as r²SCAN did GaV₄S₈ in our tests, though most such metals had no gap in HSE06 either.", "r²SCAN can give a metal moments that are too large, or that the real one lacks, and can choose the wrong order."], "structure": {"cell": {"a": 9.974}, "sites": [["Ag", "4a", 0, 0, 0], ["Mn", "16e", 0.3788, 0.3788, 0.3788], ["S", "16e", 0.1393, 0.1393, 0.1393], ["S", "16e", 0.6163, 0.6163, 0.6163]], "relaxed_in": "r²SCAN", "starting_structure": "a calculated one from the Alexandria database"}, "values": {"mean_charges_e": {"Ag": 0.48, "Mn": 1.35, "S": -0.74}, "mean_basin_volumes_Å3": {"Ag": 20.3, "Mn": 9.5, "S": 23.7}}, "ground_state": {"method": "r²SCAN", "program": "our DFT code", "energy_above_hull_meV_per_atom": 20, "magnetic_order": "ferromagnetic"}, "run_times": {"this_property": ["Our DFT code, r²SCAN single point with Bader charges (13 atoms, 432 k-points, spin-polarised): 79 s on 4 vCPUs (AMD EPYC)."]}}